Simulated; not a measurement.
{"fragment": "AlH(CH3)", "formula": "AlCH4", "covered_by": "Br*, 10 in the cell, or 7.3 a nm²", "face": "γ-TiAl(110)", "about": "Part of a network of reactions for the thermal atomic layer deposition of TiAl on itself. The slab was cut from the crystal at rev-vdW-DF2's lattice (a = 2.808, c = 4.064 Å), and is 8.4 Å thick, with its lowest 57% of atoms held and Al outermost. Its indices are those of the usual four-atom cell, whose a is √2 times that one. In rev-vdW-DF2 it had the lowest surface energy, by only 1 to 3%, of 8 endings of 5 low-index faces that aren't polar, each in its smallest cell, at chemical potentials midway between those of the film's equilibria with its two neighbouring solids. In rev-vdW-DF2's tests of this slab with Cl, CO and an adatom, a finer k-mesh than the energies' moved an energy of adsorption by up to 0.02 eV (1.3%), a wider cell (where the site was the same) by 0.02 eV (1.4%), and more held layers by 0.09 eV (6.0%), where the percentages are of those energies' mean size. The film is taken to be this form of the crystal, though it may grow in another, or be amorphous. The clean slab has no moment in rev-vdW-DF2, but r²SCAN+rVV10 has a magnetic state that is 5 meV an atom lower, which isn't used.", "method": "Plane-wave PAW DFT in our DFT code. rev-vdW-DF2 made the structures and vibrations, from starts that learned potentials proposed, and r²SCAN+rVV10, optB88-vdW and RPBE are single points on those structures. optB88-vdW is close kin to rev-vdW-DF2, so their agreement shows little. RPBE has no dispersion, so it binds large fragments too weakly, to the slab and to each other. A star marks what is adsorbed. Energies are electronic, with no zero-point energy unless they say so. PET-MAD ran with D3 dispersion. The slab is Al48Ti36, with its lowest 48 atoms held, in a cell of 1.37 nm² by 27.5 Å, with a dipole correction. Its k-mesh is 2×2 shifted for structures and 3×3 for energies, which are extrapolated from a Gaussian smearing of 0.2 eV. Each energy had a search for lower electronic states. rev-vdW-DF2's also tested for a magnet, and the other methods have spin only where it found one. In a bond or a structure the slab's atoms are marked (s) and the layer's (l), and z is from the slab's highest atom under the layer alone. Atoms count as bonded within 1.22 times the sum of their covalent radii plus 0.1 Å, and hollows of different stacking aren't told apart. Wavenumbers are with the slab held still, so by the reduced mass the stretch of a bond to one of its atoms is too low, by up to about half where that atom is much the lighter. The layer is held still too, so the stretch of a heavy atom's bond to one of its light atoms can be several times too low. The layer's copies are spectators, and whatever the equation names is added to them. Every structure has that same count, which stay whole on the slab but are arranged anew, and its energy is taken against the layer alone, as its own search arranged it, which needn't be the lowest way. What is added can squeeze the spectators into the rest of a small cell, which can cost more than on a wide face at this coverage. Only a metal atom that is added, bare or in a complex, may bond to spectators, and not if one of its ligands is their like. Any other bond to one counts as another species, and so as another step. Whether such a layer would form, or last at a process's temperature, isn't tested here.", "the_layer_alone_in_rev-vdW-DF2": {"copies_by_their_bonds": {"Br to 2 Al": 4, "Br to 1 Al": 3, "Br to 1 Al and 2 Ti": 2, "Br to 1 Al and 1 Ti": 1}, "it_rebuilds_the_face": "It moves atoms of the slab by up to about 1.3 Å."}, "known_errors": ["Against 9 binding energies of H, O and small molecules on Ru, Rh and Ir, derived from measurements, the mean absolute error was 0.33 eV (29% of the mean size) in rev-vdW-DF2, 0.49 (43%) in r²SCAN+rVV10, 0.33 (29%) in optB88-vdW and 0.29 (25%) in RPBE. In rev-vdW-DF2, all of them were too strong. RPBE's error is mostly that of NH₃ and two alkanes, which it binds too weakly or not at all. In rev-vdW-DF2, 7 differences between them of over 0.2 eV (0.61 on average) were 25% off, and 100% had the right sign. So rev-vdW-DF2 missed our pass mark (0.2 eV and 25%, with differences under 50% off and 85% right in sign). Trends between faces are barely tested. No measured case had a halogen, a precursor or a large ligand, or was on Mo or a compound.", "In all 26 whole reactions that were checked against tabulated enthalpies (of metal halides, carbonyls and RuO₄), all four methods put the way from the gaseous precursor to the film too far uphill, by a mean 1.6 to 1.9 eV a molecule (47% to 57% of the mean size). Their spread doesn't show this error, and how it's shared among the steps is unknown.", "That check is of clean faces. Among spectators only two values were checked, water's binding among O on Ru and CO's barrier to burning among O on Rh (with 0.44 of a layer, against the measured 0.5), and the mean absolute error was 0.18 eV (20% of the mean size) in rev-vdW-DF2, 0.33 (37%) in r²SCAN+rVV10, 0.18 (21%) in optB88-vdW and 0.27 (30%) in RPBE. These are too few for a pass.", "A lower arrangement may exist. A fragment that is no step's reactant has seldom had such a start.", "Of 161 random states and tops on covered faces, a search twice as long from another seed found one lower by over 0.1 eV for 29 (18%), by 1.12 eV at most, and only a higher one for 25. It found one for 1 of the 2 that had none.", "In 14 random cases with no spin in the narrower cells, VASP's r²SCAN+rVV10 gave the saddles' heights over their two ends within 0.008 eV of this program's on average (1.0% of their mean size), and 0.04 eV at worst."], "search": "The learned potential PET-MAD relaxed 124 starts, and then 96 changes to the lowest. Some were set aside, as one of the slab's atoms left its site (22 starts); it broke up (15 starts); a spectator rose out of contact with the slab (4 starts). Another learned potential relaxed the lowest again. DFT relaxed 6 of the proposed structures.", "reaction": "Al(solid) + CH4(g) → AlH(CH3)*", "its_energy_eV": {"covered": {"rev-vdW-DF2": -0.28, "r²SCAN+rVV10": -0.31, "optB88-vdW": -0.32, "RPBE": 0.57, "range": "0.89 eV, 241% of their mean size (0.04 eV without RPBE)", "signs": "differ, but only by RPBE's"}, "clean": {"rev-vdW-DF2": -0.3, "r²SCAN+rVV10": -0.37, "optB88-vdW": -0.4, "RPBE": 0.02}}, "rise_from_the_clean_face_eV": {"rev-vdW-DF2": 0.02, "r²SCAN+rVV10": 0.07, "optB88-vdW": 0.08, "RPBE": 0.55, "range": "0.53 eV, 294% of their mean size (0.06 eV without RPBE)", "signs": "too near zero to tell"}, "in_rev-vdW-DF2": {"bonded": "Al to 3 Al and 2 Ti; H to 1 Ti; Al to a spectator's Br", "bonded_on_the_clean_face": "Al to 4 Al and 1 Ti; H to 1 Al", "bonds_to_the_slab_Å": {"Al1–Al(s)": [2.63, 2.67, 3.13], "Al1–Ti(s)": [2.85, 2.86], "H6–Ti(s)": [1.85]}, "own_bonds_Å": {"Al1–C2": 1.97, "C2–H3": 1.1, "C2–H4": 1.1, "C2–H5": 1.1, "Al1–H6": 1.95}, "bader_charge_e": -0.16, "bader_charges_e": {"Al1": 1.26, "C2": -0.71, "H3": 0.03, "H4": 0.01, "H5": 0.01, "H6": -0.74}, "work_function_eV": {"the_layer_alone": 5.02, "with_it": 5.14}, "wavenumbers_cm-1": "108 135 159 195 221 243 427 615 649 677 694 1167 1339 1384 1397 2932 3012 3037", "to_the_nearest_spectators_Å": ["Al1–Br(l) 2.74", "H5–Br(l) 3.04", "H6–Br(l) 3.19"], "structure_Å": "Al1 0.00 0.00 0.69; C2 0.80 0.13 2.48; H3 0.28 -0.56 3.15; H4 0.65 1.16 2.85; H5 1.88 -0.10 2.51; H6 -0.40 1.76 -0.05; Ti(s) -0.04 1.38 -1.82; Ti(s) 0.06 -1.34 -1.83; Al(s) -1.02 -2.90 0.09; Al(s) 2.23 0.04 -0.78; Al(s) -2.28 -0.05 -0.62; Br(l) -2.48 0.35 1.79; Br(l) 2.74 -2.95 1.91; Br(l) -1.84 4.18 1.44"}, "doubts": ["Some of these results are doubtful; see the notes after them."], "notes_on_the_results": {"doubts": ["AlH(CH3)*, with the layer, moves an atom of the slab by about 1.78 Å, so it doesn't simply lie on the face as that was cut.", "In rev-vdW-DF2 2 of 6 starts of AlH(CH3)* didn't stay as they were. The lowest of those became Al(CH3)* + H*, 0.07 eV below the given state, which may be short-lived."]}, "run_times": ["a search for a fragment's layers with the learned potential PET-MAD (104 atoms): 5,865 s on 16 vCPUs (AMD EPYC).", "anneals by molecular dynamics, and relaxations with a learned potential, and not DFT (94 atoms): 144 s on one shared H100.", "relaxations with a learned potential, and not DFT, 2 runs (94 to 100 atoms): 1 to 2 s each on one shared H100.", "rev-vdW-DF2 relaxation of a slab in our DFT code, 11 runs (94 to 100 atoms): 93 to 251 s each on 16 vCPUs (AMD EPYC).", "rev-vdW-DF2 single point on a slab in our DFT code, with a search for lower electronic states, 7 runs (94 to 100 atoms): 22 to 871 s each on 16 vCPUs (AMD EPYC, Intel Xeon).", "a search for a fragment's poses with the learned potential PET-MAD (90 atoms): 249 s on 16 vCPUs (Intel Xeon).", "a search for a fragment's poses among spectators with the learned potential PET-MAD (100 atoms): 939 s on 16 vCPUs (AMD EPYC).", "r²SCAN+rVV10 single point on a slab in our DFT code, with a search for lower electronic states, 3 runs (94 to 100 atoms): 152 to 263 s each on 16 vCPUs (AMD EPYC, Intel Xeon).", "optB88-vdW single point on a slab in our DFT code, with a search for lower electronic states, 3 runs (94 to 100 atoms): 56 to 114 s each on 16 vCPUs (AMD EPYC, Intel Xeon).", "RPBE single point on a slab in our DFT code, with a search for lower electronic states, 3 runs (94 to 100 atoms): 36 to 167 s each on 16 vCPUs (AMD EPYC, Intel Xeon).", "rev-vdW-DF2 force constants of an adsorbate by finite differences in our DFT code (100 atoms): 821 s on 16 vCPUs (Intel Xeon)."]}